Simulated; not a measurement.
{"formula": "Ho2Zn17", "space_group": "P6_3/mmc", "property": "Bader charges", "method": {"name": "r²SCAN, with Bader's analysis of the density", "program": "our DFT code", "known_error": "In our tests on ten compounds of lanthanides with 4f in the core, our DFT code's charge on the lanthanide was 0.03 to 0.08 e higher than VASP's, and no other element's differed by more."}, "notes": ["Sites are numbered by element in the order of the structure's list, and are given only where an element's atoms differ by 0.05 e or more.", "A Bader charge is not an oxidation state: in a salt it's usually smaller, and in an alloy it also counts how the atoms share the space.", "Our own script averages the atoms' charges, and gives any maximum of the density on a bond between two like atoms of a non-metal or metalloid to those atoms.", "Electrons between the atoms, as in an electride, count as an atom's unless the density has a maximum there.", "The remaining notes are on the crystal's structure and ground state.", "Ho is calculated as trivalent, with its 4f electrons held in the core, so their moment and levels are left out. Its PAW file is pslibrary's, regenerated with an added f projector that was set by agreement with VASP."], "structure": {"cell": {"a": 8.833, "c": 8.618}, "sites": [["Ho", "2b", 0, 0, 0.25], ["Ho", "2c", "1/3", "2/3", 0.25], ["Zn", "4f", "1/3", "2/3", 0.601], ["Zn", "6g", 0.5, 0, 0], ["Zn", "12j", 0.3678, 0.0386, 0.25], ["Zn", "12k", 0.1621, 0.3242, 0.0202]], "relaxed_in": "r²SCAN", "starting_structure": "a calculated one from the Materials Project"}, "values": {"mean_charges_e": {"Ho": 1.53, "Zn": -0.18}, "charges_of_unlike_sites_e": {"Zn1": -0.12, "Zn2": -0.16, "Zn3": -0.19, "Zn4": -0.2}, "mean_basin_volumes_Å3": {"Ho": 17.2, "Zn": 15.1}}, "ground_state": {"method": "r²SCAN", "program": "our DFT code", "energy_above_hull_meV_per_atom": 0, "magnetic_order_without_4f_moments": "none"}, "run_times": {"this_property": ["Our DFT code, r²SCAN single point with Bader charges (38 atoms, 6×6×6 k-mesh): 63 s on 16 vCPUs (Intel Xeon)."]}}